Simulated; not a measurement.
{"formula": "BaZr(BO3)2", "space_group": "R-3c", "property": "effective masses", "method": {"name": "r²SCAN without spin–orbit coupling or phonons, as the bare bands' conductivity masses, averaged over each edge's carriers at 300 K", "program": "The DFT code and BoltzTraP2 26.3.1"}, "notes": ["A carrier's mass is the harmonic mean over directions.", "The distance to the next band is the least at one k-point, among the states within 0.1 eV of the edge.", "The remaining notes are on the crystal's structure and ground state.", "The gap in r²SCAN is typically 20 to 30% too narrow, by our tests."], "caution": "Some of these results are doubtful; see the notes after them.", "structure": {"cell": {"a": 5.173, "c": 34.043}, "sites": [["Ba", "6a", 0, 0, 0.25], ["Zr", "6b", 0, 0, 0], ["B", "12c", 0, 0, 0.1309], ["O", "36f", 0.0347, 0.459, 0.2968]], "relaxed_in": "r²SCAN", "starting_structure": "a measured one from the Crystallography Open Database"}, "values": {"electron_mass_mₑ": 1.6, "electron_masses_by_direction_mₑ": {"in the ab plane": 1.2, "along c": 4.1}, "electron_density_of_states_mass_mₑ": 1.7, "effective_density_of_conduction_states_at_300_K_per_cm3": 5.5e+19, "conduction_bottom_at": "Γ", "distance_to_the_next_conduction_band_eV": 0.0, "hole_mass_mₑ": 3.2, "hole_masses_by_direction_mₑ": {"in the ab plane": 2.6, "along c": 5.9}, "hole_density_of_states_mass_mₑ": 3.5, "effective_density_of_valence_states_at_300_K_per_cm3": 1.6e+20, "valence_top_at": "Γ", "distance_to_the_next_valence_band_eV": 0.0}, "ground_state": {"method": "r²SCAN", "program": "dft", "energy_above_hull_meV_per_atom": 0, "magnetic_order": "none"}, "notes_on_the_results": {"on_the_method": {"known_error": "We have no test on bands as narrow as its holes', whose masses depend strongly on the functional, and whose real carriers often hop as small polarons, while in our tests the electrons' masses of 12 semiconductors were 8% off HSE06's."}}, "run_times": {"this_property": ["r²SCAN single point with band energies, 2 runs (20 atoms, 49 k-points): 8 s (bands at 35 k-points) and 11 s (bands at 10 k-points) on 4 vCPUs.", "r²SCAN single point with band energies, 3 runs (20 atoms, 49 k-points): from 14 s (bands at 65 k-points) to 36 s (bands at 320 k-points) on 16 vCPUs, summing to 64 s.", "BoltzTraP2, band interpolation and Boltzmann transport (20 atoms, 10 bands, 90 irreducible k-points): 7 s on 4 vCPUs (Intel Xeon).", "Together these used 19 vCPU-minutes."]}}